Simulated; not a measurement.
{"formula": "Ba2BiCu4O8", "space_group": "Cmmm", "property": "plasma frequency and Fermi velocity", "method": {"name": "r²SCAN+U (U = 3 eV on Cu)", "program": "The DFT code and BoltzTraP2 26.3.1", "known_error": "In our tests on 28 metals, its plasma frequencies missed the measured ones by 13% in the median and were mostly too high, most of all in the magnets Fe and FeSn, at 1.7 and 2.6 times the measured."}, "notes": ["BoltzTraP2 interpolated the bands from 1166 irreducible k-points. The sums over the Fermi surface are at 300 K, without spin–orbit coupling. The plasma frequency is Drude's, unscreened. All electrons are taken to have one mean free path λ, which isn't calculated. Correlations that make electrons heavier are left out.", "These figures depend on the U, and this method can leave a real Mott insulator metallic.", "These are the figures of the magnetic order that is given, and can change much with that order.", "The remaining notes are on the crystal's structure and ground state.", "r²SCAN+U can choose the wrong magnetic order, or give one to a crystal that really has none."], "caution": "Some of these results are doubtful; see the notes after them.", "values": {"plasma_frequency_eV": 2.12, "rms_fermi_velocity_1e5_m_per_s": 3.85, "resistivity_times_mean_free_path_1e-16_ohm_m2": 49.5, "lowest_plasma_frequency_eV": 0.19, "highest_plasma_frequency_eV": 3.65, "resistivity_times_mean_free_path_along_best_axis_1e-16_ohm_m2": 17.3, "resistivity_times_mean_free_path_along_worst_axis_1e-16_ohm_m2": null}, "structure": {"cell": {"a": 3.891, "b": 27.367, "c": 3.909}, "sites": [["Ba", "4i", 0, 0.1362, 0], ["Bi", "2a", 0, 0, 0], ["Cu", "4j", 0, 0.2864, 0.5], ["Cu", "4j", 0, 0.4358, 0.5], ["O", "4i", 0, 0.4433, 0], ["O", "4j", 0, 0.056, 0.5], ["O", "4j", 0, 0.218, 0.5], ["O", "4j", 0, 0.3528, 0.5]], "relaxed_in": "r²SCAN+U (U = 3 eV on Cu)", "starting_structure": "a calculated one, made by putting other elements into a structure from the Materials Project or the Crystallography Open Database and relaxing it with the learned potential PET-OMat"}, "ground_state": {"method": "r²SCAN+U", "program": "dft", "energy_above_hull_meV_per_atom": 59, "magnetic_order": "antiferromagnetic"}, "notes_on_the_results": {"notes": ["The plasma frequency is 3.65 eV along a, 0.41 along c and 0.19 along b, with a root mean square of 2.12. On their own k-mesh, these sums have 0.16 states per eV and atom at the Fermi level.", "The resistivity times λ is 17.3 × 10⁻¹⁶ Ω m² along a, 426 along c and 3600 along b, with a harmonic mean of 49.5. A product of over 999 isn't given as a value, since it is only rough, and the k-mesh's noise can make it far too low.", "A plasma frequency under 0.2 eV may be mostly the k-mesh's noise.", "Its free electrons move almost only along one direction. Such a metal often opens a gap by a Peierls distortion, which needs a larger cell or less symmetry than the relaxation allows.", "The remaining notes are on the crystal's structure and ground state.", "The crystal comes out as a metal with its U, which suits insulators: a U favours moments, and an order of charges or orbitals that would open a gap can be missed."]}, "run_times": {"this_property": ["r²SCAN+U single point with band energies, 14 runs (30 atoms, 400 k-points, spin-polarised): from 1.7 min (bands at 164 k-points) to 4.7 min (bands at 292 k-points) on 16 vCPUs (AMD EPYC), summing to 43 min.", "BoltzTraP2, band interpolation and Boltzmann transport, 4 runs (30 atoms, 12 bands): from 3 s (55 irreducible k-points) to 6 s (1,166 irreducible k-points) on 4 vCPUs (AMD EPYC), summing to 16 s.", "Together these used 11 vCPU-hours."]}}